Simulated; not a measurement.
{"material": "amorphous Hf₀.₉Be₀.₁O₁.₉ on monolayer MoSe₂", "family": "amorphous insulators on monolayer channels", "design": {"channel": "MoSe2", "host": "Hf", "guest": "Be", "share": 0.1, "nitrogen": 0}, "what": "one periodic stack of amorphous Hf₀.₉Be₀.₁O₁.₉ and monolayer MoSe₂, with two interfaces", "formula": "Be4Hf37Mo12H8O82Se24", "method": "A stack is periodic, with one perfect trigonal prismatic sheet of 12 formula units between the two faces of a film of the insulator. The film was melted and quenched alone by the learned potential PET-MAD, with every mass set to 25 u, and four hydrogens on each face, which extra anions balance (two H₂O in an oxide). Restraints kept it within 21 Å, the anions apart, and each hydrogen on an anion near its face. That potential, with D3's dispersion, laid the sheet on the film and set the stack's height. Then r²SCAN+rVV10 relaxed its atoms for up to about eight steps at Γ, and r²SCAN at one other k-point lined up the sheet and the film's middle by the potentials at their atoms. The insulator's edges are medians over 6 cells of the glass alone, which PET-MAD quenched and r²SCAN relaxed. They are from PBE0 with 1/ε∞ of exact exchange, in one snapshot of PET-MAD's zero-point and 300 K vibrations. The sheet is cut from the 2H crystal, as r²SCAN+rVV10 relaxes that. Its edges are the free sheet's in HSE06, each moved as spin–orbit coupling moves r²SCAN's. The code is our DFT code, but for the crystal, the spin–orbit shifts and the glass's ε∞, which are VASP's.", "check_against_measurements": {"summary": "This method failed its check, against 20 barriers for holes by photoemission on MoS₂ and WS₂ of one or more layers. A change of insulator was 1.31 eV off (root mean square), where 0.5 was allowed and predicting no change gives 1.28. The values were 1.0 eV off, and the worst, one each of TiO₂ and ZnO, 2.5 eV. Three changes of channel on silica were 0.95 eV off, against 0.57. Six conduction edges by internal photoemission were from 0.4 eV too low to 1.4 eV too high. These figures are from before hydrogen was tethered to the anions in the melt. The channel's gap, which the barrier for electrons subtracts, is unchecked, as are the density, the permittivity and the bonds.", "properties": {}}, "caveats": ["The barriers rest on the dipoles of the film's faces, which the potential and the assumed amount of hydrogen set, and the standard errors leave that out. The potential feels no long-range field, and nothing keeps a film unpolarised. So a stack's barriers are for the film's middle, between faces whose own can differ by 2 eV. An insulator that is grown on a sheet may meet it quite differently, and its screening of the sheet's gap isn't included.", "A stack has a gap if r²SCAN gives it over 0.3 eV at its one k-point. The others are averaged in, and the mean is unsound if they are the majority.", "By our own rule, a cell is partly crystallised if its cations' strongest Bragg peak is over half a perfect crystal's. Glassy ones have 0.15 to 0.4 of it, and some lie between.", "The hybrid's gaps of these glasses can miss those of real films by about 2 eV either way. Silica's is 9.9 eV against a measured 8.9 (Afanas'ev and Stesmans, 2000).", "The quick quench leaves defects in some films, such as molecules of water, or silicon with under four anions."], "this_stack": {"electron_barrier_ev": 1.907, "hole_barrier_ev": 2.381, "r2scan_gap_at_one_k_point_ev": 2.0}, "mean_of_all_stacks": {"electron_barrier_ev": 1.829, "hole_barrier_ev": 2.462, "percent_with_a_gap": 100.0}, "partly_crystallised": false, "strongest_bragg_peak_of_the_cations": 0.272, "closest_pair_across_without_hydrogen": {"atoms": "Se–O", "angstrom": 2.92}, "hydrogens_on_no_anion": 0, "oxygens_with_two_or_more_hydrogens": 0, "quench_ps": 14.7, "structure_from_learned_potential": {"lattice_angstrom": [[11.46, 0.0, 0.0], [-5.73, 9.924, 0.0], [0.0, 0.0, 23.747]], "sites_fractional": [["Mo", 0.1699, 0.6709, 0.0645], ["Se", 0.8388, 0.3383, 0.9935], ["Se", 0.8351, 0.3362, 0.1333], ["Mo", 0.336, 0.0035, 0.0633], ["Se", 0.0041, 0.6711, 0.9944], ["Se", 0.0024, 0.6702, 0.1339], ["Mo", 0.1689, 0.1698, 0.0643], ["Se", 0.8376, 0.8371, 0.9935], ["Se", 0.8358, 0.8374, 0.133], ["Mo", 0.3354, 0.5026, 0.0635], ["Se", 0.0043, 0.1714, 0.9938], ["Se", 0.0023, 0.1695, 0.134], ["Mo", 0.5029, 0.8375, 0.0628], ["Se", 0.1682, 0.5042, 0.9952], ["Se", 0.1701, 0.5038, 0.1338], ["Mo", 0.5038, 0.3375, 0.0628], ["Se", 0.1685, 0.0035, 0.9944], ["Se", 0.1701, 0.0034, 0.1338], ["Mo", 0.6709, 0.6699, 0.0629], ["Se", 0.3349, 0.3345, 0.9947], ["Se", 0.3372, 0.3372, 0.1333], ["Mo", 0.8376, 0.0045, 0.063], ["Se", 0.5025, 0.6694, 0.9935], ["Se", 0.5043, 0.6708, 0.1314], ["Mo", 0.6702, 0.1718, 0.0622], ["Se", 0.3352, 0.8362, 0.9936], ["Se", 0.3383, 0.8386, 0.1334], ["Mo", 0.8373, 0.5038, 0.0634], ["Se", 0.5021, 0.17, 0.9929], ["Se", 0.5033, 0.1716, 0.1318], ["Mo", 0.0033, 0.8368, 0.0641], ["Se", 0.6711, 0.5041, 0.9931], ["Se", 0.67, 0.5029, 0.1322], ["Mo", 0.0032, 0.3367, 0.0643], ["Se", 0.6704, 0.0037, 0.9929], ["Se", 0.6701, 0.0059, 0.1312], ["O", 0.3085, 0.7329, 0.7064], ["O", 0.5865, 0.1623, 0.4048], ["O", 0.2987, 0.5743, 0.7821], ["O", 0.3451, 0.1249, 0.6507], ["O", 0.6836, 0.5883, 0.5973], ["O", 0.4779, 0.6302, 0.3555], ["O", 0.2619, 0.7147, 0.4638], ["Hf", 0.9482, 0.917, 0.3526], ["O", 0.2739, 0.3345, 0.336], ["Hf", 0.0372, 0.1731, 0.6954], ["Hf", 0.5518, 0.6422, 0.548], ["O", 0.7865, 0.2682, 0.7429], ["Hf", 0.7795, 0.5636, 0.3053], ["Be", 0.2753, 0.4069, 0.6392], ["Hf", 0.087, 0.4971, 0.588], ["O", 0.0044, 0.784, 0.6275], ["O", 0.2405, 0.6623, 0.3446], ["Hf", 0.2306, 0.4731, 0.3231], ["Hf", 0.7718, 0.5072, 0.5357], ["O", 0.5448, 0.8924, 0.6971], ["O", 0.599, 0.1392, 0.668], ["O", 0.5113, 0.1837, 0.5581], ["Hf", 0.0824, 0.5261, 0.4554], ["Hf", 0.5722, 0.3325, 0.4001], ["O", 0.682, 0.3581, 0.474], ["O", 0.1044, 0.3435, 0.7438], ["Hf", 0.6339, 0.1546, 0.4917], ["O", 0.3671, 0.5683, 0.2565], ["O", 0.4039, 0.3199, 0.4351], ["Hf", 0.0697, 0.0212, 0.8162], ["O", 0.6658, 0.5366, 0.3733], ["Hf", 0.7234, 0.0888, 0.7148], ["Hf", 0.788, 0.8469, 0.7637], ["O", 0.8749, 0.0423, 0.7412], ["O", 0.9398, 0.3865, 0.4077], ["Be", 0.8274, 0.1371, 0.5876], ["O", 0.1872, 0.8981, 0.5337], ["O", 0.6731, 0.6123, 0.2562], ["Be", 0.0819, 0.1586, 0.585], ["O", 0.9552, 0.1669, 0.5516], ["O", 0.712, 0.8234, 0.552], ["O", 0.219, 0.1518, 0.5636], ["O", 0.8559, 0.7899, 0.4242], ["O", 0.4543, 0.6, 0.4649], ["O", 0.4948, 0.8968, 0.3611], ["O", 0.9456, 0.7548, 0.3153], ["O", 0.1596, 0.4481, 0.5169], ["Hf", 0.4844, 0.0551, 0.3322], ["O", 0.1213, 0.1974, 0.8486], ["O", 0.3925, 0.3681, 0.7878], ["O", 0.73, 0.1352, 0.3265], ["O", 0.4011, 0.8936, 0.7901], ["O", 0.9872, 0.465, 0.6619], ["O", 0.4741, 0.9777, 0.4822], ["Hf", 0.1699, 0.9684, 0.6133], ["O", 0.7025, 0.3639, 0.3241], ["O", 0.9086, 0.054, 0.3892], ["Hf", 0.4024, 0.7394, 0.6323], ["O", 0.134, 0.2856, 0.6264], ["O", 0.1889, 0.9634, 0.8504], ["O", 0.2076, 0.6899, 0.5902], ["Be", 0.5626, 0.1004, 0.6024], ["O", 0.5151, 0.0598, 0.2506], ["O", 0.5151, 0.6515, 0.636], ["O", 0.1667, 0.1359, 0.739], ["Hf", 0.5763, 0.7053, 0.2822], ["O", 0.3893, 0.3804, 0.6574], ["O", 0.8114, 0.577, 0.7028], ["Hf", 0.005, 0.7349, 0.7099], ["O", 0.0406, 0.6816, 0.421], ["O", 0.1111, 0.0553, 0.314], ["Hf", 0.3876, 0.252, 0.7264], ["O", 0.418, 0.9358, 0.6106], ["Hf", 0.6261, 0.582, 0.6809], ["O", 0.4258, 0.1181, 0.7565], ["Hf", 0.8562, 0.8202, 0.5939], ["O", 0.773, 0.1038, 0.4582], ["O", 0.8984, 0.7059, 0.5328], ["O", 0.7525, 0.3936, 0.601], ["O", 0.9735, 0.955, 0.5172], ["O", 0.9531, 0.5423, 0.3043], ["O", 0.7336, 0.8374, 0.3355], ["O", 0.0445, 0.3647, 0.2982], ["O", 0.5838, 0.8506, 0.2383], ["O", 0.8753, 0.9104, 0.8384], ["O", 0.0201, 0.0219, 0.6279], ["O", 0.2614, 0.9112, 0.3193], ["Hf", 0.4043, 0.7198, 0.41], ["O", 0.0591, 0.6268, 0.756], ["Hf", 0.335, 0.8453, 0.5301], ["Hf", 0.7618, 0.3817, 0.6836], ["O", 0.3978, 0.4262, 0.5481], ["O", 0.6532, 0.5771, 0.4903], ["Hf", 0.0251, 0.8314, 0.4745], ["O", 0.4093, 0.1806, 0.3495], ["O", 0.8547, 0.1452, 0.6519], ["O", 0.1391, 0.2209, 0.4472], ["O", 0.7808, 0.7862, 0.676], ["O", 0.974, 0.8563, 0.7566], ["O", 0.5851, 0.3811, 0.6995], ["O", 0.2516, 0.5288, 0.6454], ["Hf", 0.9522, 0.0944, 0.4749], ["O", 0.1075, 0.9725, 0.4124], ["Hf", 0.4003, 0.9787, 0.7028], ["Hf", 0.8735, 0.3356, 0.3317], ["Hf", 0.6526, 0.6774, 0.4217], ["O", 0.6521, 0.9225, 0.7945], ["O", 0.4407, 0.7429, 0.5498], ["Hf", 0.71, 0.995, 0.3833], ["Hf", 0.2358, 0.172, 0.3756], ["O", 0.9655, 0.5068, 0.5246], ["O", 0.2305, 0.4938, 0.4121], ["Hf", 0.1464, 0.5368, 0.7224], ["Hf", 0.2972, 0.4043, 0.4735], ["Hf", 0.2405, 0.3781, 0.8155], ["O", 0.6097, 0.8287, 0.4341], ["Hf", 0.4568, 0.7573, 0.7657], ["O", 0.2018, 0.8926, 0.6891], ["O", 0.5931, 0.6811, 0.753], ["Hf", 0.4055, 0.2677, 0.5869], ["O", 0.6906, 0.1134, 0.567], ["Hf", 0.1004, 0.7154, 0.3412], ["O", 0.3017, 0.4844, 0.8853], ["H", 0.2227, 0.9669, 0.3073], ["H", 0.5506, 0.9133, 0.2418], ["H", 0.6017, 0.121, 0.2347], ["H", 0.3375, 0.5734, 0.219], ["H", 0.3418, 0.9093, 0.8139], ["H", 0.2556, 0.0173, 0.878], ["H", 0.6852, 0.9563, 0.8318], ["H", 0.2998, 0.4381, 0.9193]]}, "structure_after_r2scan": {"lattice_angstrom": [[11.46, 0.0, 0.0], [-5.73, 9.924, 0.0], [0.0, 0.0, 23.747]], "sites_fractional": [["Mo", 0.2637, 0.731, 0.0636], ["Se", 0.9309, 0.3949, 0.9934], ["Se", 0.9306, 0.3947, 0.1338], ["Mo", 0.4315, 0.0626, 0.064], ["Se", 0.0971, 0.73, 0.9935], ["Se", 0.0972, 0.7288, 0.1342], ["Mo", 0.2637, 0.2289, 0.0643], ["Se", 0.9315, 0.8957, 0.9938], ["Se", 0.9304, 0.895, 0.1344], ["Mo", 0.4311, 0.5618, 0.0632], ["Se", 0.0971, 0.2279, 0.9938], ["Se", 0.0972, 0.2287, 0.1344], ["Mo", 0.597, 0.8944, 0.0636], ["Se", 0.2631, 0.564, 0.9944], ["Se", 0.2632, 0.5627, 0.1317], ["Mo", 0.5985, 0.3959, 0.0639], ["Se", 0.2644, 0.0624, 0.9948], ["Se", 0.2647, 0.0624, 0.1343], ["Mo", 0.7651, 0.7283, 0.0637], ["Se", 0.4312, 0.3945, 0.9943], ["Se", 0.4311, 0.3959, 0.134], ["Mo", 0.9311, 0.0617, 0.0641], ["Se", 0.5981, 0.7283, 0.9933], ["Se", 0.5977, 0.727, 0.1327], ["Mo", 0.7646, 0.2285, 0.0636], ["Se", 0.4313, 0.8963, 0.9934], ["Se", 0.4307, 0.8954, 0.1332], ["Mo", 0.9318, 0.5619, 0.0636], ["Se", 0.5981, 0.229, 0.9938], ["Se", 0.5989, 0.2298, 0.1336], ["Mo", 0.097, 0.8954, 0.0643], ["Se", 0.765, 0.5619, 0.9936], ["Se", 0.7661, 0.5618, 0.1338], ["Mo", 0.0963, 0.394, 0.0636], ["Se", 0.7645, 0.0614, 0.9939], ["Se", 0.7633, 0.061, 0.1339], ["O", 0.2828, 0.7168, 0.7064], ["O", 0.5574, 0.1435, 0.4053], ["O", 0.2698, 0.5574, 0.7825], ["O", 0.3185, 0.1065, 0.6509], ["O", 0.6573, 0.5709, 0.5968], ["O", 0.4539, 0.6183, 0.356], ["O", 0.2348, 0.697, 0.4645], ["Hf", 0.9218, 0.9024, 0.3524], ["O", 0.2446, 0.317, 0.3374], ["Hf", 0.0106, 0.1567, 0.6953], ["Hf", 0.5243, 0.6241, 0.548], ["O", 0.7586, 0.2485, 0.7425], ["Hf", 0.7509, 0.5471, 0.3045], ["Be", 0.2498, 0.3898, 0.6383], ["Hf", 0.0606, 0.4786, 0.5875], ["O", 0.9778, 0.7672, 0.6262], ["O", 0.2135, 0.6471, 0.3455], ["Hf", 0.2077, 0.4598, 0.3238], ["Hf", 0.745, 0.4895, 0.5351], ["O", 0.5195, 0.8725, 0.6957], ["O", 0.571, 0.1201, 0.6673], ["O", 0.4803, 0.161, 0.5574], ["Hf", 0.0565, 0.5104, 0.4553], ["Hf", 0.5474, 0.3171, 0.4], ["O", 0.6552, 0.3397, 0.4738], ["O", 0.0769, 0.3273, 0.7424], ["Hf", 0.605, 0.1344, 0.4915], ["O", 0.3453, 0.5575, 0.2578], ["O", 0.3789, 0.3052, 0.4349], ["Hf", 0.0357, 0.0044, 0.8174], ["O", 0.6404, 0.5216, 0.3733], ["Hf", 0.6957, 0.0703, 0.7134], ["Hf", 0.7594, 0.8281, 0.7627], ["O", 0.846, 0.0221, 0.739], ["O", 0.9147, 0.3733, 0.4061], ["Be", 0.8013, 0.1202, 0.5871], ["O", 0.1603, 0.8804, 0.533], ["O", 0.6462, 0.6003, 0.2568], ["Be", 0.0547, 0.1401, 0.5851], ["O", 0.9291, 0.149, 0.5514], ["O", 0.6848, 0.805, 0.5507], ["O", 0.1918, 0.1335, 0.564], ["O", 0.8292, 0.7765, 0.4246], ["O", 0.4297, 0.5862, 0.4651], ["O", 0.4686, 0.882, 0.3601], ["O", 0.9157, 0.7368, 0.3175], ["O", 0.133, 0.4305, 0.5165], ["Hf", 0.4596, 0.0413, 0.3318], ["O", 0.0807, 0.1823, 0.8444], ["O", 0.3615, 0.3461, 0.7882], ["O", 0.7042, 0.122, 0.3267], ["O", 0.37, 0.8739, 0.7878], ["O", 0.9596, 0.4475, 0.6611], ["O", 0.4488, 0.9541, 0.481], ["Hf", 0.1421, 0.9509, 0.6128], ["O", 0.6765, 0.348, 0.3247], ["O", 0.8837, 0.0401, 0.3895], ["Hf", 0.3769, 0.7211, 0.6321], ["O", 0.108, 0.2683, 0.626], ["O", 0.1395, 0.9507, 0.8636], ["O", 0.181, 0.6715, 0.5901], ["Be", 0.5355, 0.0818, 0.602], ["O", 0.4907, 0.0506, 0.2502], ["O", 0.4884, 0.6324, 0.6358], ["O", 0.1388, 0.1163, 0.7381], ["Hf", 0.5515, 0.6962, 0.2821], ["O", 0.3629, 0.3616, 0.6572], ["O", 0.7838, 0.5576, 0.7009], ["Hf", 0.9755, 0.7184, 0.7093], ["O", 0.0159, 0.6665, 0.4205], ["O", 0.087, 0.0378, 0.3142], ["Hf", 0.359, 0.231, 0.7265], ["O", 0.3903, 0.9173, 0.6105], ["Hf", 0.5988, 0.5621, 0.6802], ["O", 0.3988, 0.0981, 0.757], ["Hf", 0.829, 0.802, 0.5928], ["O", 0.7474, 0.0885, 0.4584], ["O", 0.8719, 0.6878, 0.5316], ["O", 0.7202, 0.3739, 0.6004], ["O", 0.9484, 0.9372, 0.5181], ["O", 0.9255, 0.5263, 0.3028], ["O", 0.7095, 0.8274, 0.3349], ["O", 0.0228, 0.354, 0.2976], ["O", 0.5598, 0.8432, 0.2389], ["O", 0.8411, 0.8953, 0.8378], ["O", 0.9921, 0.0044, 0.6279], ["O", 0.2341, 0.8953, 0.3202], ["Hf", 0.3808, 0.7092, 0.4107], ["O", 0.0303, 0.6099, 0.7544], ["Hf", 0.3076, 0.8275, 0.5304], ["Hf", 0.7335, 0.362, 0.6831], ["O", 0.3699, 0.408, 0.5481], ["O", 0.6264, 0.5589, 0.4899], ["Hf", 0.999, 0.8143, 0.4739], ["O", 0.3846, 0.1666, 0.3495], ["O", 0.8289, 0.1312, 0.6512], ["O", 0.1133, 0.2046, 0.4484], ["O", 0.7546, 0.7666, 0.6756], ["O", 0.9444, 0.8371, 0.7579], ["O", 0.5575, 0.3618, 0.7009], ["O", 0.2254, 0.5111, 0.6454], ["Hf", 0.9263, 0.0757, 0.4751], ["O", 0.0804, 0.9588, 0.4133], ["Hf", 0.3697, 0.9575, 0.7022], ["Hf", 0.8501, 0.3223, 0.3301], ["Hf", 0.6255, 0.6611, 0.4219], ["O", 0.6228, 0.906, 0.7942], ["O", 0.4131, 0.724, 0.5498], ["Hf", 0.6852, 0.9817, 0.3833], ["Hf", 0.211, 0.1556, 0.3765], ["O", 0.9385, 0.489, 0.5246], ["O", 0.2057, 0.4789, 0.4123], ["Hf", 0.1194, 0.5208, 0.7217], ["Hf", 0.2713, 0.3891, 0.4729], ["Hf", 0.2133, 0.362, 0.8152], ["O", 0.5858, 0.8152, 0.4333], ["Hf", 0.4311, 0.7394, 0.7651], ["O", 0.1721, 0.8742, 0.6889], ["O", 0.564, 0.6622, 0.7524], ["Hf", 0.3784, 0.2495, 0.5868], ["O", 0.6637, 0.0951, 0.5669], ["Hf", 0.0731, 0.6983, 0.3401], ["O", 0.2884, 0.4575, 0.8865], ["H", 0.1952, 0.9512, 0.3084], ["H", 0.5328, 0.911, 0.2421], ["H", 0.5723, 0.1173, 0.2323], ["H", 0.3116, 0.5631, 0.2208], ["H", 0.392, 0.9468, 0.8138], ["H", 0.2039, 0.9982, 0.893], ["H", 0.6636, 0.9402, 0.8306], ["H", 0.3502, 0.4403, 0.9076]]}, "definitions": "The barrier for holes is the channel's valence edge less the insulator's, and that for electrons is the insulator's conduction edge less the channel's. By our own rule, the glass's valence edge passes over one filled level for every 20 anions, which in oxides usually puts it 0.2 to 0.7 eV under the highest, and with nitrogen can put it further. Its conduction edge passes over up to as many empty levels that are spread over fewer than ten atoms.", "run_times": ["r²SCAN and HSE06 on the channel in our DFT code, 2 runs (3 to 12 atoms): 10 to 58 s each on 16 vCPUs (AMD EPYC).", "melt, quench and vibrations of the glass with PET-MAD, 6 runs (104 atoms): 2,281 to 2,843 s each on 4 vCPUs (AMD EPYC).", "r²SCAN relaxation of the glass in our DFT code, 6 runs (104 atoms): 133 to 531 s each on 16 vCPUs (AMD EPYC).", "levels of the glass in our DFT code, once with HSE06 and twice with dielectric-dependent PBE0, 6 runs (104 atoms): 481 to 760 s each on 16 vCPUs (AMD EPYC).", "melt and quench of the film with PET-MAD, 16 runs (131 atoms): 1,726 to 3,492 s each on 4 vCPUs (AMD EPYC).", "relaxation of the sheet on the film with PET-MAD and D3, 16 runs (167 atoms): 483 to 1,497 s each on 4 vCPUs (AMD EPYC).", "r²SCAN+rVV10 relaxation of the stack in our DFT code, 16 runs (167 atoms): 100 to 223 s each on 16 vCPUs (AMD EPYC, Intel Xeon)."]}